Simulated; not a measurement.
{"formula": "ZrAgZn", "space_group": "P-6m2", "property": "optical response and colour of a metal", "method": {"name": "r²SCAN", "program": "dft", "known_error": "In our tests on 21 metals, its reflectance near 633 nm missed the measured one by 4 percentage points in the median, but by 19 to 28 in copper, TiN and AuAl₂, and in an earlier test by 38 in VN."}, "notes": ["The spectrum is that of independent particles, without local fields or spin–orbit coupling. The free electrons' damping isn't calculated, but taken as 0.1 eV. The transitions between bands are smeared by 0.1 eV, and their lifetimes, which would smooth peaks and dips, are left out.", "A reflectance is a flat surface's at normal incidence, and the colour is that of its mirror reflection in daylight. They and ε are means over polarisations. The film is free-standing and has that mean ε, and the sunlight is AM1.5G. The sphere is far smaller than the wavelength, and a value for a range is a mean over photon energy.", "r²SCAN puts the filled d bands of Ag too high, so any transitions from them begin too low, in a true metal by some tenths of an eV.", "The lowest plasmon is taken as the first energy at which ε₁ rises through zero with an ε₂ under 2, or under 5 if that zero is sharp. The strongest peak of energy loss can lie far higher. Over 8 eV ε₁ often grazes zero, so the plasmon can be many eV wide, and another zero could have counted. Its energy hasn't been tested against measurement."], "structure": {"cell": {"a": 4.606, "c": 2.89}, "sites": [["Zr", "1a", 0, 0, 0], ["Ag", "1d", "1/3", "2/3", 0.5], ["Zn", "1f", "2/3", "1/3", 0.5]], "relaxed_in": "r²SCAN", "starting_structure": "a calculated one from the Alexandria database"}, "values": {"unscreened_plasma_energy_of_free_electrons_eV": 4.56, "least_unscreened_plasma_energy_over_polarisations_eV": 2.74, "polarisation_of_plasmon_and_onset": "along c", "lowest_plasmon_eV": 13.26, "interband_onset_eV": null, "reflectance_percent": {"450 nm": 63, "550 nm": 65, "633 nm": 67, "650 nm": 67}, "permittivity_at_633_nm": {"ε1": -14, "ε2": 28}, "interband_ε2": {"0.5 eV": 40, "0.75 eV": 44, "1 eV": 31, "1.25 eV": 34, "1.5 eV": 36, "2 eV": 26, "3 eV": 8.5, "5 eV": 7.5}, "plasmonic_quality_−ε1/ε2_at_633_nm": 0.49, "colour_CIELAB": {"L*": 85, "a*": 0, "b*": 2, "C*": 2}, "sunlight_absorbed_by_an_opaque_piece_percent": 37, "daylight_through_a_10_nm_film_percent": 19, "width_of_hyperbolic_range_eV": 0.0, "absorption_of_a_small_sphere_in_water_um2_per_um3": {"400 to 700 nm": 15, "700 to 1350 nm": 3.5}, "mean_interband_ε2_from_800_to_2500_nm": 37}, "ground_state": {"method": "r²SCAN", "program": "dft", "energy_above_hull_meV_per_atom": 51, "magnetic_order": "none"}, "notes_on_the_results": {"notes": ["The free electrons' plasma energy is 4.56 eV (2.7 across c and 6.9 along c). The plasmon is given for light polarised along c, where the crystal conducts best. That polarisation's ε₁ first rises through zero at 4.46 eV, but with an ε₂ of 5.4 that is too damped to count as a plasmon. The lowest zero that is sharp, or has little loss, is the plasmon at 13.26 eV.", "Up to 8 eV, the mean ε₂ of the transitions between bands has local peaks of 40 at 1.7 eV and 11 at 5.7 eV. For light polarised along c, the ε₂ of the transitions between bands is already over 1 at 0.3 eV, the lowest energy that is looked at, so no onset is given. A clear window, in which it stays under 1 just above the plasmon, is looked for only where the plasmon lies under 5 eV.", "At 633 nm, by axis, ε is −3.7 + 25i across c and −35 + 35i along c. Depending on the polarisation, it reflects 60% across c and 81% along c, a contrast of 21 points.", "Between 0.5 and 5 eV, a small sphere of it in water absorbs with its most prominent peak at 3.90 eV, where its cross-section for each volume is 69 μm² per μm³ and ε is −4.0 + 4.5i for the polarisation that absorbs most. The sphere's plasmon needs ε₁ near −3.5 and a small ε₂.", "From 0.41 eV to 1.76 eV, ε₁ is negative for one polarisation and positive for another, and that is the widest of several such stretches. But to count as hyperbolic it has to be larger in size than ε₂ in both, and no such range is 0.05 eV wide. Within that stretch it comes nearest at 1.08 eV, where ε is 13 + 26i across c and −22 + 42i along c.", "The remaining notes are on the crystal's structure and ground state.", "Another structure of this formula, one from Alexandria in space group P6_3/mmc, lies 10 meV per atom below the crystal."]}, "run_times": {"this_property": ["r²SCAN single point with independent-particle optics (3 atoms, 1,500 k-points, 44 bands, k·p interpolation between the k-points): 35 s on 4 vCPUs (AMD EPYC)."]}}